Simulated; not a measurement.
{"formula": "SrNi3Sn2", "space_group": "P6_3/mmc", "property": "electric field gradients and quadrupole couplings", "method": {"name": "r²SCAN", "program": "our DFT code", "known_error": "In our tests on 74 crystals, 83 quadrupole couplings of various elements lay typically 10% from the measured ones, and within 25% four times in five, though small ones can be far off."}, "notes": ["The gradients are for atoms at rest. Vzz is the tensor's principal value of largest size. A coupling is the size of eQVzz/h, for the isotope's tabulated quadrupole moment Q (Stone, IAEA, INDC(NDS)-0833, 2021). A site's number counts its element's sites in the structure's order.", "Spin–orbit coupling is left out, which can move the gradients at and beside Sn. In our tests it moved some heavy elements' by next to nothing, and Bi's in Bi₂Se₃ by over half."], "caution": "Some of these results are doubtful; see the notes after them.", "structure": {"cell": {"a": 4.241, "c": 15.022}, "sites": [["Sr", "2b", 0, 0, 0.25], ["Ni", "2a", 0, 0, 0], ["Ni", "4f", "1/3", "2/3", 0.0684], ["Sn", "4f", "1/3", "2/3", 0.5984]], "relaxed_in": "r²SCAN", "starting_structure": "a calculated one from the Alexandria database"}, "values": {"sites": {"Sr": {"Vzz_1e21_V_per_m2": -2.39, "asymmetry": 0.0, "isotope": "87Sr", "quadrupole_coupling_size_MHz": 17.6, "highest_NQR_line_MHz": 2.94}, "Ni1": {"Vzz_1e21_V_per_m2": 0.37, "asymmetry": 0.0, "Vzz_axis": "along c", "isotope": "61Ni", "quadrupole_coupling_size_MHz": 1.44, "highest_NQR_line_MHz": 0.721}, "Ni2": {"Vzz_1e21_V_per_m2": 1.09, "asymmetry": 0.0, "Vzz_axis": "along c (towards a neighbouring Sn)", "isotope": "61Ni", "quadrupole_coupling_size_MHz": 4.26, "highest_NQR_line_MHz": 2.13}, "Sn": {"Vzz_1e21_V_per_m2": 2.01, "asymmetry": 0.0}}}, "ground_state": {"method": "r²SCAN", "program": "our DFT code", "energy_above_hull_meV_per_atom": 47, "magnetic_order": "none"}, "notes_on_the_results": {"notes": ["At Ni1, a coarser mesh of k-points changes the gradient by 14%.", "By Löwdin's projections, Ni1's d orbitals hold 8.91 electrons, and dxy + dx²−y² − (dxz + dyz)/2 − dz² is −0.09, with z along the axis of Vzz; Ni2's d orbitals hold 8.95 electrons, and dxy + dx²−y² − (dxz + dyz)/2 − dz² is −0.03, with z along the axis of Vzz. These counts move charge from anions to cations, so they compare only between sites with like neighbours, and to about 0.03 electron. A positive imbalance makes Vzz more positive, but uneven p orbitals, which aren't counted, often outweigh it.", "The gradient at Ni1 and Ni2 is less sure than the known error says. In our repeats of gradients over 0.3 × 10²¹ V/m² that passed our other checks, our DFT code's and VASP's sizes differed by over a quarter at 17 of 48 sites of Ni and 12 of 44 of Ir, against 4% of all others.", "At Sr and Sn, a coarser mesh of k-points may change the gradient by up to a quarter, or by 0.04 × 10²¹ V/m² where it is small."]}, "run_times": {"this_property": ["Our DFT code, r²SCAN single point with electric field gradients (12 atoms, 1,125 k-points): 11 s on 16 vCPUs (AMD EPYC).", "Our DFT code, r²SCAN single point with electric field gradients (12 atoms, 576 k-points): 28 s on 4 vCPUs (AMD EPYC).", "Our DFT code, r²SCAN single point (12 atoms, 576 k-points): 51 s on 4 vCPUs (AMD EPYC).", "Together these used 8.2 vCPU-minutes."]}}